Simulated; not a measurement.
{"formula": "Cs2AsH", "space_group": "Cmcm", "property": "electric field gradients and quadrupole couplings", "method": {"name": "r²SCAN+rVV10", "program": "dft", "known_error": "In our tests on 74 crystals, 83 quadrupole couplings of various elements lay typically 10% from the measured ones, and within 25% four times in five, though small ones can be far off."}, "notes": ["The gradients are for atoms at rest. Vzz is the tensor's principal value of largest size. A coupling is the size of eQVzz/h, for the isotope's tabulated quadrupole moment Q (Stone, IAEA, INDC(NDS)-0833, 2021).", "Our tests had no ²H."], "caution": "The crystal's structure or ground state is in some doubt; see the notes after the results.", "structure": {"cell": {"a": 8.806, "b": 8.258, "c": 8.81}, "sites": [["Cs", "8e", 0.2476, 0, 0], ["As", "4c", 0, 0.2525, 0.25], ["H", "4c", 0, 0.4393, 0.25]], "relaxed_in": "r²SCAN+rVV10", "starting_structure": "a guess, made by putting other elements into another crystal's structure, and relaxing or resizing it with learned potentials"}, "values": {"sites": {"Cs": {"Vzz_1e21_V_per_m2": -1.14, "asymmetry": 0.65, "isotope": "133Cs", "quadrupole_coupling_size_MHz": 0.094, "highest_NQR_line_MHz": 0.019}, "As": {"Vzz_1e21_V_per_m2": 28.2, "asymmetry": 0.0, "Vzz_axis": "along b (towards a neighbouring H)", "isotope": "75As", "quadrupole_coupling_size_MHz": 212, "highest_NQR_line_MHz": 106}, "H": {"Vzz_1e21_V_per_m2": 1.42, "asymmetry": 0.0, "isotope": "2H", "quadrupole_coupling_size_MHz": 0.098, "highest_NQR_line_MHz": 0.073}}}, "ground_state": {"method": "r²SCAN+rVV10", "program": "dft", "energy_above_hull_meV_per_atom": 0, "magnetic_order": "none"}, "notes_on_the_results": {"notes": ["By Löwdin's projections, As's p orbital along the axis of Vzz holds 0.92 electrons, and the two across it 1.49 each on average. These counts move charge from anions to cations, so they compare only between sites with like neighbours, and to about 0.03 electron. In our tests such counts followed large changes of a gradient, but not always those of about 10%.", "The remaining notes are on the crystal's structure and ground state.", "At its size, the gap in r²SCAN+rVV10 is typically 20 to 40% too narrow, by our tests, and can be under half the real one."]}, "run_times": {"this_property": ["r²SCAN+rVV10 single point with electric field gradients (8 atoms, 108 k-points): 16 s on 4 vCPUs (Intel Xeon).", "r²SCAN+rVV10 single point (8 atoms, 108 k-points): 21 s on 4 vCPUs (Intel Xeon).", "Together these used 2.5 vCPU-minutes."]}}